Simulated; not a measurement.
{"formula": "CsTiI3", "space_group": "C2/c", "property": "altermagnetism and spin splitting", "method": {"name": "r²SCAN+U+rVV10 (U = 1.4 eV on Ti)", "program": "dft", "known_error": "Its classing of a given order agreed with a second analysis for all 137 antiferromagnets in our tests, so it is as sure as the calculated order and structure."}, "notes": ["The values leave out spin–orbit coupling.", "The remaining notes are on the crystal's structure and ground state.", "In our tests on five chlorides and bromides, the gap in r²SCAN with a U was up to 1.5 eV too narrow.", "r²SCAN+U+rVV10 can choose the wrong magnetic order, or give one to a crystal that really has none.", "With a U, an order of the d orbitals can distort a crystal far more than it really does."], "structure": {"cell": {"a": 8.196, "b": 14.181, "c": 6.854, "beta": 90.82}, "sites": [["Cs", "4e", 0, 0.3337, 0.25], ["Ti", "4a", 0, 0, 0], ["I", "4e", 0, 0.833, 0.25], ["I", "8f", 0.2499, 0.4158, 0.744]], "relaxed_in": "r²SCAN+U+rVV10 (U = 1.4 eV on Ti)", "starting_structure": "a calculated one from the Materials Project"}, "values": {"is_altermagnet": false, "largest_spin_moment_within_a_sphere_μB": 1.66, "best_other_order_less_best_altermagnet_meV_per_magnetic_atom": -1.1}, "ground_state": {"method": "r²SCAN+U+rVV10", "program": "dft", "energy_above_hull_meV_per_atom": 0, "magnetic_order": "antiferromagnetic"}, "notes_on_the_results": {"notes": ["In the calculated order, spins are opposed in all of the Ti–Ti pairs at 3.43 Å. The real crystal's pattern can be another.", "It isn't an altermagnet, since a translation takes one spin's atoms to the other's, which makes the two spins' bands the same at every k-point. Of the orders that were searched, the best altermagnet lies 1.1 meV per Ti higher. The two oppose about the same shares of the near pairs of spins, so a list of orders by those shares may show them as one.", "The remaining notes are on the crystal's structure and ground state.", "The crystal's relaxation began in space group P6_3/mmc with 10 atoms in the primitive cell, and didn't keep that symmetry."]}}